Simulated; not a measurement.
{"formula": "C11H14BrNO2", "space_group": "P-1", "property": "orbital make-up of the electronic states", "method": {"name": "r²SCAN+rVV10, with Löwdin's projections of the states", "program": "our DFT code", "known_error": "In our tests on 61 crystals, our DFT code and VASP agreed within 0.05 eV on a centre and 1 point on a share nine times in ten, but another choice of orbitals often changes a share by 10 to 60% of itself, and typically moves a centre by 0.1 eV, or by 0.3 for an early metal's d and 0.7 for a metal's p."}, "notes": ["Our DFT code projects the states on free atoms' orbitals, made orthogonal by Löwdin's method, and our own script averages over energy, so counts and shares are approximate.", "A shell's centre is the mean energy of the middle 80% of its filled states, over all its element's atoms, and its marks are the means around their 10% and 90% points. Its count includes its share of the bonds, so a formally empty shell has one too.", "Energies are from the valence-band top, and states are counted down to −12 eV. A shell may have gaps between its marks, so its centre is a mean and needn't be a level. Weight in a distant band can pull a mark far out, and the centre too.", "The shares of the highest filled and the lowest empty state are means over any states that are degenerate with them. Those within 0.3 eV can differ, since a flatter band nearby can outweigh that state.", "The rest of the states lies in shells that aren't named, such as most elements' outer s, or in no orbital, as between the atoms.", "These states are calculated without spin–orbit coupling, which would split Br 4p.", "The remaining notes are on the crystal's structure and ground state.", "In a crystal of molecules, the gap in r²SCAN+rVV10 was typically 35 to 45% narrower than by G₀W₀ in our tests."], "caution": "Some of these results are doubtful; see the notes after them.", "structure": {"cell": {"a": 7.192, "b": 8.332, "c": 9.55, "alpha": 76.55, "beta": 77.13, "gamma": 79.41}, "sites": [["C", "2i", 0.0128, 0.2113, 0.0459], ["C", "2i", 0.0182, 0.6375, 0.3225], ["C", "2i", 0.0402, 0.246, 0.5885], ["C", "2i", 0.0776, 0.784, 0.4966], ["C", "2i", 0.2056, 0.5522, 0.3134], ["C", "2i", 0.2029, 0.2386, 0.0766], ["C", "2i", 0.2639, 0.6993, 0.4864], ["C", "2i", 0.282, 0.4204, 0.2234], ["C", "2i", 0.303, 0.0736, 0.1523], ["C", "2i", 0.3285, 0.5869, 0.3935], ["C", "2i", 0.3358, 0.3034, 0.9327], ["H", "2i", 0.0263, 0.8715, 0.5692], ["H", "2i", 0.0165, 0.4219, 0.181], ["H", "2i", 0.042, 0.1276, -0.0312], ["H", "2i", 0.0675, 0.6716, 1.0005], ["H", "2i", 0.083, 0.3854, 0.7369], ["H", "2i", 0.078, 0.8449, 0.8532], ["H", "2i", 0.2138, 0.0259, 0.2569], ["H", "2i", 0.3532, 0.5325, 0.8292], ["H", "2i", 0.3244, -0.0184, 0.0832], ["H", "2i", 0.3582, 0.723, 0.5512], ["H", "2i", 0.3611, 0.2102, 0.8635], ["H", "2i", 0.442, 0.0872, 0.1725], ["H", "2i", 0.4747, 0.5236, 0.3828], ["H", "2i", 0.474, 0.3158, 0.956], ["O", "2i", 0.2524, 0.4593, 0.859], ["O", "2i", 0.4563, 0.3643, 0.2032], ["N", "2i", 0.1543, 0.3636, 0.1707], ["Br", "2i", 0.2911, 0.1219, 0.5843]], "relaxed_in": "r²SCAN+rVV10", "starting_structure": "a measured one from the Crystallography Open Database"}, "values": {"filled_shells": {"C 2p": {"electrons_per_atom": 2.8, "centre_eV": -4.44, "lower_mark_eV": -8.9, "upper_mark_eV": -1.0}, "H 1s": {"electrons_per_atom": 0.7, "centre_eV": -5.33, "lower_mark_eV": -10.8, "upper_mark_eV": -2.4}, "O 2p": {"electrons_per_atom": 4.8, "centre_eV": -2.94, "lower_mark_eV": -7.3, "upper_mark_eV": -0.3}, "N 2p": {"electrons_per_atom": 3.8, "centre_eV": -4.95, "lower_mark_eV": -9.7, "upper_mark_eV": -0.3}, "Br 4p": {"electrons_per_atom": 5.0, "centre_eV": -2.03, "lower_mark_eV": -5.1, "upper_mark_eV": -0.4}}, "shares_within_0.3_eV_of_the_valence_band_top_percent": {"C 2p": 41, "O 2p": 27, "Br 4p": 16, "N 2p": 11, "H 1s": 3, "the rest": 2}, "shares_within_0.3_eV_of_the_conduction_band_bottom_percent": {"C 2p": 78, "O 2p": 8, "N 2p": 7, "H 1s": 1, "Br 4p": 1, "the rest": 5}, "shares_of_the_highest_filled_state_percent": {"C 2p": 35, "O 2p": 27, "N 2p": 27, "H 1s": 4, "Br 4p": 4, "the rest": 2}, "shares_of_the_lowest_empty_state_percent": {"C 2p": 77, "O 2p": 8, "N 2p": 5, "H 1s": 2, "Br 4p": 1, "the rest": 7}}, "ground_state": {"method": "r²SCAN+rVV10", "program": "our DFT code", "energy_above_hull_meV_per_atom": 188, "magnetic_order": "none"}, "notes_on_the_results": {"notes": ["What a shell has below the lowest energy that is counted, as in the 2s bands of N, O and F, is left out, so its count can be short. That limit may run through a band here, so the marks and centres of H 1s may depend on it.", "The remaining notes are on the crystal's structure and ground state.", "Its volume ends 7% smaller than in the measured structure from which it began. The calculation leaves out thermal and zero-point expansion."]}, "run_times": {"this_property": ["Our DFT code, r²SCAN+rVV10 single point with density of states (58 atoms, 36 k-points, 336-point k-mesh for the density of states): 1.8 min on 16 vCPUs (AMD EPYC)."]}}